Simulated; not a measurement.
{"subject": "a clean grain boundary", "material": "Nb (bcc)", "boundary": "Σ27 (552)[1-10] symmetric tilt boundary", "method": "Plane-wave PAW DFT in our DFT code, at 0 K, without vibrations or spin–orbit coupling. The cell is a periodic bicrystal of 114 atoms, with two equivalent boundaries about 13 Å apart. r²SCAN relaxed its atoms (to 0.01 eV/Å, from a shaken start in place of the program's test for saddles) and its third vector, with the other two held at r²SCAN's bulk lattice. The boundary's energy is the bicrystal's excess over the perfect crystal, on the same k-points in the plane. The work of separation is the energy to part one boundary into two faces in the same repeat, so it has no plastic work and no larger reconstruction. The faces are as the cut leaves them, and may keep part of the boundary. r²SCAN relaxed the faces on a coarser mesh, and their energy is on the bicrystal's. The values in PBEsol and RPBE are single points on r²SCAN's structures, scaled evenly to each method's own bulk volume. The bicrystal's mesh has 48 k-points, a Gaussian smearing of 0.15 eV is extrapolated to none, and the smooth cutoff's middle is 450 eV in r²SCAN, 450 eV in PBEsol and 450 eV in RPBE. The search for lower electronic states was on for these energies.", "search": "Potentials only proposed the structures. 5,882 trials, many with annealing, varied the grains' slide and the boundary's number of atoms, in repeats of up to 2 coincidence cells. Most ran on the learned potential NEP89, and the learned potential PET-MAD ranked the best. The first two searches, which were independent, ended on the same energy. r²SCAN relaxed 7 candidates, and this is the lowest that ended soundly, or the simplest within 0.003 J/m² plus 0.7% of it. The cut is the weakest that the potential found among 98 flat and wavy ones, with the two weakest compared in r²SCAN.", "lab_check": "This sort missed its lab check, of clean boundaries in metals. The median of three of our higher-energy boundaries stood for a polycrystal. The energies were measured hot, and ours are at 0 K. Works of separation are unchecked.", "our_tests": "These are of samples from all our crystals. Of 62 boundaries searched again, about three times as long and from other seeds, 4 fell by 3 to 5% in energy and no other by over 1%. In 30, grains 1.7 times as thick changed the energy by 1.3% on average (at most 6.5%), and the excess volume by 0.03 Å (10% of its mean). Relaxing 13 again, with no symmetry and the program's own tolerances and test for saddles, left 12 within 0.5%, while one grain of the other transformed. On six, VASP's r²SCAN was within 3% of our DFT code's in the work of separation, and in the energy within 4%, or 0.003 J/m² for a twin of 0.02.", "geometry": {"relation": "The upper grain is the lower one turned by 180° about the boundary's normal.", "disorientation_deg": 31.6, "lower_grain's_directions": {"x": "[1-10]", "y": "[11-5]"}, "r²SCAN_lattice_constants_A": [3.303, 3.303, 3.303], "in_series": ["symmetric tilt about [1-10], at 148.4° (the tilt angle, which is 0° on (001))"]}, "boundary_energy_J_m2": {"r²SCAN": 1.224, "PBEsol": 1.312, "RPBE": 1.17}, "work_of_separation_J_m2": {"r²SCAN": 3.66, "PBEsol": 3.82, "RPBE": 3.12}, "agreement": "The methods agree on the sign of the boundary's energy, and span 12% of r²SCAN's value. The methods agree on the sign of the work of separation, and span 19% of r²SCAN's value.", "r²SCAN_plain_faces": {"about": "r²SCAN relaxed the perfect crystal's slab, 14 Å thick or more and in its smallest repeat, at the flat cut on this plane that the potential found weakest. Where the grains' planes differ, it's the mean of their two slabs. The work to those faces is the work of that cleaving less the boundary's energy.", "work_of_cleaving_the_perfect_crystal_J_m2": 4.87, "work_of_separation_to_those_faces_J_m2": 3.65}, "r²SCAN_form": {"about": "A bond joins atoms within 3.99 Å. An atom is disturbed if its nearest shells, of twelve or more atoms, lie, as a root mean square, over a tenth of the shortest bond from their places in either grain. A hole's radius is the distance from its middle to the nearest nucleus. Counts are for one boundary.", "excess_volume_A3_per_A2": 0.13, "repeat_in_coincidence_cells": 2, "repeat's_area_A2": 80.2, "the_boundary's_plane_is": "no mirror or glide plane", "disturbed_atoms_per_nm2": 33.7, "net_bonds_missing_per_nm2": 2.5, "bonds_cut_in_separation_per_nm2": 57.4, "shortest_distances_A": {"bicrystal": {"Nb–Nb": 2.54}, "bulk": {"Nb–Nb": 2.86}}, "roomiest_hole's_radius_A": {"bicrystal": 2.19, "bulk": 1.85}}, "r²SCAN_sites": {"about": "The 12 most disturbed of the boundary's unlike sites, and then the bulk's.", "columns": ["element", "height_over_the_boundary_A", "in_each_repeat", "bonds", "shortest_bond_A", "mean_bond_A", "voronoi_volume_A3", "bader_charge_e"], "rows": [["Nb", 0.0, 1, 12, 2.68, 3.0, 18.3, -0.14], ["Nb", 0.05, 2, 15, 2.54, 3.23, 20.0, 0.06], ["Nb", 0.76, 2, 13, 2.66, 3.01, 17.9, -0.05], ["Nb", 0.89, 2, 13, 2.66, 3.04, 17.6, -0.17], ["Nb", 1.15, 2, 13, 2.66, 3.0, 17.7, -0.09], ["Nb", 2.0, 2, 13, 2.68, 3.02, 18.0, -0.06], ["Nb", 2.5, 2, 13, 2.76, 2.99, 17.6, -0.08], ["Nb", 1.14, 2, 13, 2.7, 3.0, 17.6, -0.07], ["Nb", 2.12, 2, 13, 2.54, 3.05, 17.6, -0.17], ["Nb", 1.24, 2, 16, 2.75, 3.21, 19.8, 0.17], ["Nb", 2.58, 2, 13, 2.68, 3.02, 17.4, -0.16], ["Nb", 2.58, 2, 16, 2.84, 3.18, 19.6, 0.26], ["Nb", "bulk", null, 14, 2.86, 3.05, 18.0, 0.0]]}, "r²SCAN_other_forms": [{"repeat_in_coincidence_cells": 1, "boundary_energy_J_m2": 1.258, "excess_volume_A3_per_A2": 0.13}, {"repeat_in_coincidence_cells": 1, "boundary_energy_J_m2": 1.268, "excess_volume_A3_per_A2": 0.12}], "r²SCAN_structure": {"about": "The relaxed bicrystal, in Cartesian Å. One boundary lies at z = 12.94, and the other at about 0.", "cell": [[9.344, 0.0, 0.0], [0.0, 8.583, 0.0], [0.0, 0.0, 25.882]], "atoms": ["Nb 4.67 6.05 0.00", "Nb 1.57 5.98 0.05", "Nb 3.44 3.56 0.76", "Nb 8.28 3.43 0.89", "Nb 1.21 1.66 1.14", "Nb 5.82 1.71 1.15", "Nb 3.49 0.11 1.24", "Nb 8.18 0.20 1.34", "Nb 5.92 7.33 2.00", "Nb 1.11 7.37 2.12", "Nb 3.46 5.80 2.50", "Nb 8.25 5.76 2.58", "Nb 5.85 4.25 2.58", "Nb 1.20 4.12 2.80", "Nb 3.53 2.53 3.32", "Nb 8.17 2.48 3.37", "Nb 5.83 0.95 3.75", "Nb 1.19 0.92 3.80", "Nb 3.53 7.96 4.22", "Nb 8.14 7.96 4.25", "Nb 5.82 6.33 4.71", "Nb 1.19 6.33 4.78", "Nb 3.54 4.76 5.14", "Nb 8.16 4.76 5.16", "Nb 5.83 3.21 5.49", "Nb 1.19 3.18 5.52", "Nb 8.16 1.60 5.99", "Nb 3.53 1.60 5.99", "Nb 5.83 0.00 6.47", "Nb 1.18 0.00 6.47", "Nb 3.53 6.99 6.95", "Nb 8.16 6.98 6.95", "Nb 1.19 5.41 7.43", "Nb 5.83 5.38 7.45", "Nb 8.16 3.82 7.79", "Nb 3.54 3.82 7.80", "Nb 1.19 2.25 8.16", "Nb 5.82 2.25 8.23", "Nb 8.14 0.62 8.69", "Nb 3.53 0.62 8.72", "Nb 1.19 7.67 9.14", "Nb 5.83 7.63 9.19", "Nb 8.17 6.10 9.57", "Nb 3.53 6.05 9.62", "Nb 1.20 4.47 10.14", "Nb 5.85 4.34 10.36", "Nb 8.25 2.83 10.36", "Nb 3.46 2.78 10.44", "Nb 1.11 1.21 10.82", "Nb 5.92 1.26 10.94", "Nb 8.18 8.38 11.60", "Nb 3.49 8.47 11.70", "Nb 5.82 6.88 11.79", "Nb 1.21 6.92 11.80", "Nb 8.28 5.15 12.05", "Nb 3.44 5.03 12.18", "Nb 1.57 2.61 12.89", "Nb 4.67 2.53 12.94", "Nb 7.78 2.61 12.99", "Nb 5.90 5.03 13.70", "Nb 1.06 5.15 13.83", "Nb 8.13 6.92 14.08", "Nb 3.52 6.88 14.09", "Nb 5.85 8.47 14.18", "Nb 1.17 8.38 14.29", "Nb 3.43 1.26 14.94", "Nb 8.23 1.21 15.06", "Nb 5.89 2.78 15.44", "Nb 1.09 2.83 15.52", "Nb 3.50 4.34 15.52", "Nb 8.14 4.47 15.74", "Nb 5.82 6.05 16.26", "Nb 1.17 6.10 16.32", "Nb 3.51 7.63 16.69", "Nb 8.16 7.67 16.74", "Nb 5.81 0.62 17.16", "Nb 1.20 0.62 17.19", "Nb 3.52 2.25 17.65", "Nb 8.15 2.25 17.72", "Nb 5.81 3.82 18.08", "Nb 1.18 3.82 18.10", "Nb 3.51 5.38 18.43", "Nb 8.15 5.41 18.46", "Nb 1.18 6.98 18.93", "Nb 5.81 6.99 18.93", "Nb 3.51 0.00 19.41", "Nb 8.16 0.00 19.41", "Nb 5.81 1.60 19.89", "Nb 1.18 1.60 19.89", "Nb 8.15 3.18 20.37", "Nb 3.51 3.21 20.39", "Nb 1.18 4.76 20.73", "Nb 5.81 4.76 20.74", "Nb 8.15 6.33 21.10", "Nb 3.52 6.33 21.17", "Nb 1.20 7.96 21.64", "Nb 5.81 7.96 21.66", "Nb 8.16 0.92 22.08", "Nb 3.51 0.95 22.13", "Nb 1.17 2.48 22.51", "Nb 5.82 2.53 22.56", "Nb 8.14 4.12 23.08", "Nb 3.50 4.25 23.30", "Nb 1.09 5.76 23.30", "Nb 5.89 5.80 23.38", "Nb 8.23 7.37 23.76", "Nb 3.43 7.33 23.88", "Nb 1.17 0.20 24.54", "Nb 5.85 0.11 24.64", "Nb 3.52 1.71 24.73", "Nb 8.13 1.66 24.74", "Nb 1.06 3.43 24.99", "Nb 5.90 3.56 25.12", "Nb 7.78 5.98 25.83"]}, "run_times": ["search for the boundary's low forms, on the learned potential NEP89 (in LAMMPS) and the learned potential PET-MAD, 2 runs: 763 to 802 s each on 16 vCPUs (Intel Xeon).", "r²SCAN relaxation of the bulk, in our DFT code (1 atoms): 16 s on 16 vCPUs (AMD EPYC).", "r²SCAN relaxation of one form of the boundary, with single points of it and of the perfect crystal, in our DFT code, 7 runs (56 to 114 atoms): 359 to 1,700 s each on 16 vCPUs (AMD EPYC 9755, Intel Xeon).", "r²SCAN single points of the bicrystal and the perfect crystal, in our DFT code (114 atoms): 1,274 s on 32 vCPUs (AMD EPYC 9755).", "search for the weakest cut, on the learned potential PET-MAD (114 atoms): 101 s on 16 vCPUs (AMD EPYC).", "r²SCAN relaxation and single point of the cleaved cell, in our DFT code, 2 runs (114 atoms): 1,755 to 2,834 s each on 32 vCPUs (Intel Xeon).", "PBEsol relaxation of the bulk, in our DFT code (1 atoms): 12 s on 16 vCPUs (AMD EPYC).", "PBEsol single points of the bicrystal and the perfect crystal, in our DFT code (114 atoms): 1,021 s on 16 vCPUs (AMD EPYC).", "PBEsol single point of the cleaved cell, in our DFT code (114 atoms): 33 s on one H100.", "RPBE relaxation of the bulk, in our DFT code (1 atoms): 12 s on 16 vCPUs (AMD EPYC).", "RPBE single points of the bicrystal and the perfect crystal, in our DFT code (114 atoms): 703 s on 16 vCPUs (AMD EPYC).", "RPBE single point of the cleaved cell, in our DFT code (114 atoms): 38 s on one H100.", "r²SCAN single points of the bicrystal and the perfect crystal, in our DFT code, 2 runs (56 to 58 atoms): 819 to 2,699 s each on 16 vCPUs (Intel Xeon).", "search for the perfect crystal's weakest flat cut, on the learned potential PET-MAD (32 atoms): 17 s on 8 vCPUs (Intel Xeon).", "r²SCAN relaxation and single point of the cleaved cell, in our DFT code (32 atoms): 457 s on 16 vCPUs (Intel Xeon)."]}